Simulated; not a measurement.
{"formula": "CeHf3N4", "space_group": "R-3m", "property": "Bader charges", "method": {"name": "r²SCAN, with Bader's analysis of the density", "program": "our DFT code", "known_error": "In our tests on over 100 crystals, our DFT code's and VASP's mean charges of an element differed by 0.01 e in the median, and by about 0.3 e at most, in perchlorates, where our DFT code's match a calculation with all the electrons."}, "notes": ["Sites are numbered by element in the order of the structure's list, and are given only where an element's atoms differ by 0.05 e or more.", "A Bader charge is not an oxidation state: in a salt it's usually smaller, and in an alloy it also counts how the atoms share the space.", "Our own script averages the atoms' charges, and gives any maximum of the density on a bond between two like atoms of a non-metal or metalloid to those atoms.", "Electrons between the atoms, as in an electride, count as an atom's unless the density has a maximum there.", "The values leave out spin–orbit coupling.", "The remaining notes are on the crystal's structure and ground state.", "r²SCAN leaves the 4f electron of trivalent Ce at the Fermi level, which can make an insulator a metal. A partly filled 4f shell has several states in r²SCAN, and a calculation can end in one that is up to 0.1 eV per atom above the lowest."], "structure": {"cell": {"a": 3.238, "c": 33.1}, "sites": [["Ce", "3a", 0, 0, 0], ["Hf", "3b", 0, 0, 0.5], ["Hf", "6c", 0, 0, 0.2467], ["N", "6c", 0, 0, 0.1278], ["N", "6c", 0, 0, 0.3857]], "relaxed_in": "r²SCAN", "starting_structure": "a calculated one, made by putting other elements into a structure from the Materials Project or the Crystallography Open Database and relaxing it with the learned potential PET-OMat"}, "values": {"mean_charges_e": {"Ce": 1.31, "Hf": 2.14, "N": -1.93}, "charges_of_unlike_sites_e": {"Hf1": 2.08, "Hf2": 2.16, "N1": -2.0, "N2": -1.86}, "mean_basin_volumes_Å3": {"Ce": 17.8, "Hf": 11.0, "N": 12.4}}, "ground_state": {"method": "r²SCAN", "program": "our DFT code", "energy_above_hull_meV_per_atom": 2, "magnetic_order": "none"}, "run_times": {"this_property": ["Our DFT code, r²SCAN single point with Bader charges (8 atoms, 1,024 k-points): 44 s on 4 vCPUs (Intel Xeon)."]}}